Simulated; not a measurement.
{"formula": "Cs3NaPu2Cl9", "space_group": "P-3m1", "property": "magnetic ground state among collinear orders", "method": {"name": "r²SCAN+U (U = 1 eV on Pu)", "program": "dft", "known_error": "Our tests don't give its error for the magnetic order of a compound of Np or Pu, and it can choose the wrong order, or give one to a crystal that really has none."}, "notes": ["The moments are spins alone, and a site's is that within a sphere whose radius is about 0.4 of its atom's shortest bond.", "The values with spin–orbit coupling rest on a further run, with no atom moved and the spins started along c. All the others leave it out. A small change in an actinide's spin doesn't show that the coupling matters little.", "In our tests, r²SCAN+U put plutonium's dihalides, Pu₂Cl₅ and Pu₂Br₅ 40 to 110 meV per atom below mixtures of the metal and the trihalide. That is doubtful, since a study of the phase diagram of Pu and PuCl₃ found no lower chloride (Los Alamos report LADC-5728).", "The moments on plutonium are the spins alone, without the orbital moment, which opposes the spin and is usually as large or larger. The real moments on plutonium, and their order, may be quite different, and in many such metals they vanish. With five 5f electrons plutonium's real moment is about 1 μB at most, and with six it is zero, so a larger spin here doesn't mean a larger real moment."], "caution": "Some of these results are doubtful; see the notes after them.", "values": {"magnetic_order": "antiferromagnetic", "kind_of_order_is_decided_in_this_method": false, "net_moment_μB_per_formula_unit": 0.0, "site_moments_μB": {"Pu": [5.07, -5.07]}, "with_spin_orbit": {"sizes_of_spin_moments_μB": {"Pu": 4.91}}, "without_it_on_the_same_k_points": {"sizes_of_spin_moments_μB": {"Pu": 5.07}}, "list_of_orders": [{"order": "the ground state's order (spins opposed in 1/3 of the Pu–Pu pairs at 5.64 Å and none at 7.64 Å)", "energy_meV_per_magnetic_atom": -0.3}, {"order": "spins opposed in 1/3 of the Pu–Pu pairs at 5.64 Å and all at 7.64 Å", "energy_meV_per_magnetic_atom": -0.2}, {"order": "parallel spins", "energy_meV_per_magnetic_atom": 0}, {"order": "spins opposed in none of the Pu–Pu pairs at 5.64 Å and all at 7.64 Å", "energy_meV_per_magnetic_atom": 0.2}, {"order": "spins opposed in all of the Pu–Pu pairs at 5.64 Å and none at 7.64 Å", "energy_meV_per_magnetic_atom": 34}]}, "structure": {"cell": {"a": 7.8, "c": 9.594}, "sites": [["Cs", "1a", 0, 0, 0], ["Cs", "2d", "1/3", "2/3", 0.3482], ["Na", "1b", 0, 0, 0.5], ["Pu", "2d", "1/3", "2/3", 0.8229], ["Cl", "3e", 0.5, 0, 0], ["Cl", "6i", 0.1644, 0.8356, 0.6674]], "relaxed_in": "r²SCAN+U (U = 1 eV on Pu)", "starting_structure": "a calculated one from the Alexandria database"}, "ground_state": {"method": "r²SCAN+U", "program": "dft", "energy_above_hull_meV_per_atom": 0}, "notes_on_the_results": {"notes": ["By their coarse meshes of k-points, the list's energies can be several meV off.", "The lowest calculated mixture of competing phases rests on the fitted energy of Pu, with which that metal's compounds can be off by 1 eV for each of its atoms. Alloys and other metal-rich compounds of Pu are left out in r²SCAN+U, and one of them might lower the mixture.", "The magnetic order is undecided, since the lowest states are too close to rank with confidence. One of them has a net moment of 11.0 μB per formula unit, and the values are for another. Spins are opposed in 1/3 of the Pu–Pu pairs at 5.64 Å and in 2/3 at 7.66 Å. The spins form alternating (011) layers, 5.5 Å apart. The pairs that Cl bridges at over 140° are Pu–Cl–Pu at 5.64 Å (180°), 1/3 opposed.", "This is the lowest state found from 12 collinear starts. The list's distances and energies, per Pu, are from rougher runs with fewer k-points, on the structure relaxed from parallel spins. With the full k-points, and relaxed only where that promised a gain, this state lies 0.3 meV per Pu below parallel spins. Relaxing this order promised next to no gain, so its structure is the one to which the parallel start relaxed. The list leaves out further states, from +9.8 up.", "An order of the f orbitals strains the crystal by up to 0.4% and shifts atoms by up to 0.03 Å, which is averaged out in the structure that is given.", "The electrons with a U may settle in several states, and this is the lowest that a search found in this cell. The orbitals with a U have less symmetry than the starting structure, and the atoms were free to follow. A run that starts from free atoms' orbitals, with high parallel spins, ends instead in another metallic state. That lies 19 meV per atom above the lowest state that a search of the orbitals finds, with both on a starting guess that a learned potential had relaxed and DFT hadn't.", "The ground state's Fermi level lies about 0.2 eV above a gap of about 0.9 eV, with 2 electrons between them for every 30 atoms, and about 0.1 eV below a gap of about 0.6 eV, with 2 holes between them for every 30 atoms.", "The crystal comes out as a metal with its U, which suits insulators: a U favours moments, and an order of charges or orbitals that would open a gap can be missed."]}}